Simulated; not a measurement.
{"formula": "Cs5AsS4Cl2", "space_group": "Amm2", "property": "Bader charges", "method": {"name": "r²SCAN+rVV10, with Bader's analysis of the density", "program": "our DFT code", "known_error": "In our tests on over 100 crystals, our DFT code's and VASP's mean charges of an element differed by 0.01 e in the median, and by about 0.3 e at most, in perchlorates, where our DFT code's match a calculation with all the electrons."}, "notes": ["A Bader charge is not an oxidation state: in a salt it's usually smaller, and in an alloy it also counts how the atoms share the space.", "Our own script averages the atoms' charges, and gives any maximum of the density on a bond between two like atoms of a non-metal or metalloid to those atoms.", "The remaining notes are on the crystal's structure and ground state.", "The gap in r²SCAN+rVV10 is typically 20 to 30% too narrow, by our tests."], "values": {"mean_charges_e": {"Cs": 0.83, "As": 1.24, "S": -0.92, "Cl": -0.85}, "mean_basin_volumes_Å3": {"Cs": 38.9, "As": 14.6, "S": 37.3, "Cl": 37.3}}, "structure": {"cell": {"a": 10.252, "b": 11.155, "c": 8.099}, "sites": [["Cs", "2a", 0, 0, 0], ["Cs", "8f", 0.2628, 0.186, 0.4926], ["As", "2b", 0.5, 0, 0.9637], ["S", "4c", 0.3258, 0, 0.1183], ["S", "4e", 0.5, 0.1556, 0.803], ["Cl", "4d", 0, 0.2434, 0.7434]], "relaxed_in": "r²SCAN+rVV10", "starting_structure": "a calculated one, made by putting other elements into a structure from the Materials Project or the Crystallography Open Database and relaxing it with the learned potential PET-OMat"}, "ground_state": {"method": "r²SCAN+rVV10", "program": "our DFT code", "energy_above_hull_meV_per_atom": 80, "magnetic_order": "none"}, "notes_on_the_results": {"notes": ["The basins leave out 7% of the cell, where the density is under 0.001 electrons per bohr³."]}, "run_times": {"this_property": ["Our DFT code, r²SCAN+rVV10 single point with Bader charges (12 atoms, 96 k-points): 77 s on 4 vCPUs (Intel Xeon)."]}}